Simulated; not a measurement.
{"formula": "ZrSiS", "space_group": "P4/nmm", "property": "the optical frequencies, with the atoms that move in each", "method": {"name": "lattice dynamics at Γ, starting from the crystal as relaxed in vdW-DF2", "program": "VASP 6.6.1", "run_in": "vdW-DF2", "as_run": ["VASP calculated the vibrations at Γ from displacements in vdW-DF2, for the relaxed crystal."], "in_general": "The harmonic frequencies at the zone centre of the primitive cell are calculated in the ground state's own method and magnetic order, for a metal or an insulator. They leave out the longitudinal shift, anharmonicity and the rest of the zone, so they can't show that a crystal is stable. Against 15 or more crystals' measurements, r²SCAN's and HSE06's highest frequency was typically 2 or 3% off, more if soft. Our DFT code gives the force constants, or VASP the forces on displaced atoms, from which our own scripts take them. The scripts impose the crystal's symmetry and the acoustic sum rule, and find the modes."}, "notes": ["VASP calculated the vibrations at Γ from displacements in vdW-DF2, for the relaxed crystal."], "structure": {"origin_choice": 2, "cell": {"a": 3.639, "c": 8.364}, "sites": [["Zr", "2c", 0.25, 0.25, 0.2648], ["Si", "2a", 0.75, 0.25, 0], ["S", "2c", 0.25, 0.25, 0.6251]], "relaxed_in": "vdW-DF2", "starting_structure": "a measured one from the Crystallography Open Database"}, "values": {"lowest_optical_vibration_at_Γ_in_cm⁻¹": 119, "highest_vibration_at_Γ_without_the_longitudinal_shift_in_cm⁻¹": 319}, "notes_on_the_results": {"notes": ["Optical vibrations at Γ in cm⁻¹, each with the element that has the largest share of its kinetic energy: 119 (×2, 86% Zr), 173 (80% Zr), 178 (×2, 76% Si), 238 (77% S), 240 (×2, 61% S), 256 (×2, 80% Si), 283 (80% S), 288 (×2, 68% S), 290 (100% Si), 319 (80% Si).", "Each element's frequency in cm⁻¹, if one of its atoms moved in every primitive cell, all in step, with the other atoms held, as a root mean square over sites and directions: Zr 164, Si 243 and S 238. That leaves out the forces between an atom and its own copies, the nearest 3.6 Å away, so an atom that moved alone could be far faster. The root mean square of all the frequencies at Γ, with the three acoustic ones as zero, is 218 cm⁻¹."]}, "run_times": {"this_calculation": ["VASP, vdW-DF2 forces in one displaced cell for Γ phonons, 12 runs (6 atoms, 768 k-points): 1.7 to 3.5 min each on 16 vCPUs, summing to 28 min."]}}